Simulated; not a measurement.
{"formula": "ScZr3Mo8", "space_group": "R3m", "property": "optical response and colour of a metal", "method": {"name": "r²SCAN", "program": "dft", "known_error": "In our tests on 21 metals, its reflectance near 633 nm missed the measured one by 4 percentage points in the median, but by 19 to 28 in copper, TiN and AuAl₂, and in an earlier test by 38 in VN."}, "notes": ["The spectrum is that of independent particles, without local fields or spin–orbit coupling. The free electrons' damping isn't calculated, but taken as 0.1 eV. The transitions between bands are smeared by 0.1 eV, and their lifetimes, which would smooth peaks and dips, are left out.", "A reflectance is a flat surface's at normal incidence, and the colour is that of its mirror reflection in daylight. They and ε are means over polarisations. The film is free-standing and has that mean ε, and the sunlight is AM1.5G. The sphere is far smaller than the wavelength, and a value for a range is a mean over photon energy.", "The lowest plasmon is taken as the first energy at which ε₁ rises through zero with an ε₂ under 2, or under 5 if that zero is sharp. The strongest peak of energy loss can lie far higher. Over 8 eV ε₁ often grazes zero, so the plasmon can be many eV wide, and another zero could have counted. Its energy hasn't been tested against measurement."], "structure": {"cell": {"a": 5.363, "c": 26.271}, "sites": [["Sc", "3a", 0, 0, 0], ["Zr", "3a", 0, 0, 0.125], ["Zr", "3a", 0, 0, 0.5002], ["Zr", "3a", 0, 0, 0.6252], ["Mo", "3a", 0, 0, 0.3126], ["Mo", "3a", 0, 0, 0.8126], ["Mo", "9b", 0.1667, 0.8333, 0.3958], ["Mo", "9b", 0.1665, 0.8335, 0.896]], "relaxed_in": "r²SCAN", "starting_structure": "a guess, made by putting other elements into another crystal's structure, and relaxing or resizing it with learned potentials"}, "values": {"unscreened_plasma_energy_of_free_electrons_eV": 4.81, "least_unscreened_plasma_energy_over_polarisations_eV": 4.51, "polarisation_of_plasmon_and_onset": "none, as they are those of the mean ε", "lowest_plasmon_eV": 10.38, "interband_onset_eV": null, "reflectance_percent": {"450 nm": 62, "550 nm": 66, "633 nm": 65, "650 nm": 65}, "permittivity_at_633_nm": {"ε1": -1.8, "ε2": 40}, "interband_ε2": {"0.5 eV": 57, "0.75 eV": 39, "1 eV": 47, "1.25 eV": 47, "1.5 eV": 48, "2 eV": 39, "3 eV": 22, "5 eV": 15}, "plasmonic_quality_−ε1/ε2_at_633_nm": 0.05, "colour_CIELAB": {"L*": 85, "a*": -2, "b*": 3, "C*": 3}, "sunlight_absorbed_by_an_opaque_piece_percent": 35, "daylight_through_a_10_nm_film_percent": 11, "width_of_hyperbolic_range_eV": 0.0, "absorption_of_a_small_sphere_in_water_um2_per_um3": {"400 to 700 nm": 9.2, "700 to 1350 nm": 2.9}, "mean_interband_ε2_from_800_to_2500_nm": 46}, "ground_state": {"method": "r²SCAN", "program": "dft", "energy_above_hull_meV_per_atom": 0, "magnetic_order": "none"}, "notes_on_the_results": {"notes": ["The free electrons' plasma energy is 4.81 eV (4.9 across c and 4.5 along c). The mean ε₁ first rises through zero at 0.79 eV, but with an ε₂ of 43 that is too damped to count as a plasmon. The lowest zero that is sharp, or has little loss, is the plasmon at 10.38 eV.", "Up to 8 eV, the mean ε₂ of the transitions between bands has a local peak of 15 at 5.1 eV. It is already over 1 at 0.3 eV, the lowest energy that is looked at, so no onset is given. A clear window, in which it stays under 1 just above the plasmon, is looked for only where the plasmon lies under 5 eV.", "Between 0.5 and 5 eV, a small sphere of it in water absorbs with its most prominent peak at 4.48 eV, where its cross-section for each volume is 45 μm² per μm³ and ε is −2.7 + 11i. The sphere's plasmon needs ε₁ near −3.5 and a small ε₂."]}, "run_times": {"this_property": ["r²SCAN single point with independent-particle optics (12 atoms, 256 k-points, 206 bands, k·p interpolation between the k-points): 2.7 min on 4 vCPUs (AMD EPYC)."]}}